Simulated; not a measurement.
{"formula": "Sr2RhIr3Sb4", "space_group": "P-4m2", "property": "band gap", "method": {"name": "HSE06, without phonons or spin–orbit coupling", "program": "dft", "known_error": "In our tests HSE06 closed several narrow gaps, of up to 0.3 eV, and an optical one of 0.75 eV. A zero can also be false where the real crystal has a lower symmetry."}, "notes": ["The run keeps the crystal's symmetry, so it could miss a gap that needs orbitals or charges to order.", "An atomic sphere holds only a third to three quarters of a 4d or 5d ion's spin.", "The remaining notes are on the crystal's structure and ground state.", "The magnetic orders were compared without spin–orbit coupling, which is strong on Rh, and can change which is lowest."], "caution": "The crystal's structure or ground state is in some doubt; see the notes after the results.", "structure": {"cell": {"a": 4.585, "c": 10.54}, "sites": [["Sr", "2g", 0, 0.5, 0.2495], ["Rh", "1a", 0, 0, 0], ["Ir", "1b", 0.5, 0.5, 0], ["Ir", "2g", 0, 0.5, 0.6221], ["Sb", "1c", 0.5, 0.5, 0.5], ["Sb", "1d", 0, 0, 0.5], ["Sb", "2g", 0, 0.5, 0.871]], "relaxed_in": "r²SCAN", "starting_structure": "a calculated one from the Alexandria database"}, "values": {"band_gap_eV": 0.0, "sizes_of_the_largest_moments_within_atomic_spheres_μB": {"Rh": 0.44, "Ir": 0.27}}, "ground_state": {"method": "r²SCAN", "program": "dft", "energy_above_hull_meV_per_atom": 2, "band_gap_eV": 0.0, "band_gap_with_spin_orbit_eV": 0.0, "magnetic_order": "ferromagnetic", "kind_of_order_is_decided_in_this_method": false}, "notes_on_the_results": {"notes": ["Neither spin has a gap at the Fermi level in HSE06.", "The remaining notes are on the crystal's structure and ground state.", "The magnetic order is undecided, since the lowest states are too close to rank with confidence. DFT often gives a metal weak moments that the real one lacks, so this one's may not be real."]}, "run_times": {"this_property": ["HSE06 single point with band energies (10 atoms, 72 k-points, bands at 5 k-points, spin-polarised): 75 s on 16 vCPUs (AMD EPYC).", "HSE06 single point (10 atoms, 72 k-points, spin-polarised): 54 s on 16 vCPUs (AMD EPYC).", "Together these used 34 vCPU-minutes."]}}